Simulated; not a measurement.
{"formula": "Ca2RuIr3Si4", "space_group": "P-4m2", "property": "plasma frequency and Fermi velocity", "method": {"name": "r²SCAN", "program": "The DFT code and BoltzTraP2 26.3.1", "known_error": "In our tests on 28 metals, its plasma frequencies missed the measured ones by 13% in the median and were mostly too high, most of all in the magnets Fe and FeSn, at 1.7 and 2.6 times the measured."}, "notes": ["BoltzTraP2 interpolated the bands from 126 irreducible k-points. The sums over the Fermi surface are at 300 K, without spin–orbit coupling. The plasma frequency is Drude's, unscreened. All electrons are taken to have one mean free path λ, which isn't calculated. Correlations that make electrons heavier are left out."], "structure": {"cell": {"a": 4.159, "c": 9.691}, "sites": [["Ca", "2g", 0, 0.5, 0.2463], ["Ru", "1a", 0, 0, 0], ["Ir", "1b", 0.5, 0.5, 0], ["Ir", "2g", 0, 0.5, 0.6268], ["Si", "1c", 0.5, 0.5, 0.5], ["Si", "1d", 0, 0, 0.5], ["Si", "2g", 0, 0.5, 0.879]], "relaxed_in": "r²SCAN", "starting_structure": "a calculated one from the Alexandria database"}, "values": {"plasma_frequency_eV": 4.43, "rms_fermi_velocity_1e5_m_per_s": 5.57, "resistivity_times_mean_free_path_1e-16_ohm_m2": 14.9, "lowest_plasma_frequency_eV": 3.05, "highest_plasma_frequency_eV": 4.97, "resistivity_times_mean_free_path_along_best_axis_1e-16_ohm_m2": 11.9, "resistivity_times_mean_free_path_along_worst_axis_1e-16_ohm_m2": 29.3}, "ground_state": {"method": "r²SCAN", "program": "dft", "energy_above_hull_meV_per_atom": 56, "magnetic_order": "none"}, "notes_on_the_results": {"notes": ["The plasma frequency is 4.97 eV in the ab plane and 3.05 along c, with a root mean square of 4.43. On their own k-mesh, these sums have 0.41 states per eV and atom at the Fermi level.", "The resistivity times λ is 11.9 × 10⁻¹⁶ Ω m² in the ab plane and 29.3 along c, with a harmonic mean of 14.9."]}, "run_times": {"this_property": ["r²SCAN single point with band energies (10 atoms, 256 k-points, bands at 56 k-points): 25 s on 4 vCPUs (AMD EPYC).", "r²SCAN single point with band energies, 2 runs (10 atoms, 256 k-points): 14 s (bands at 126 k-points) and 24 s (bands at 320 k-points) on 16 vCPUs (AMD EPYC).", "BoltzTraP2, band interpolation and Boltzmann transport, 2 runs (10 atoms, 9 bands): 6 s (56 irreducible k-points) and 6 s (126 irreducible k-points) on 4 vCPUs (AMD EPYC).", "Together these used 13 vCPU-minutes."]}}